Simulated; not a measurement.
{"formula": "Ca3Mn2O6", "space_group": "I4/mmm", "property": "band gap and magnetic moments under pressure", "method": {"name": "r²SCAN+U (U = 1.7 eV on Mn), from cells of slightly less and more volume with the shape and atoms relaxed, at 0 K", "program": "dft", "known_error": "In our tests of r²SCAN on nine mostly stiff crystals without moments, the gap's dE/d ln V was on average 1.0 eV from the measured one and its dE/dP 7 meV per GPa, though a soft crystal's error per GPa can be many times that, and those tests say nothing of a magnet's slopes."}, "notes": ["The remaining notes are on the crystal's structure and ground state.", "In our tests on oxides, the gap in r²SCAN with a U missed measured ones by 0.5 eV on average, and was about as often too wide as too narrow.", "r²SCAN+U can choose the wrong magnetic order, or give one to a crystal that really has none."], "caution": "Some of these results are doubtful; see the notes after them.", "values": {"gap_slope_with_pressure_meV_per_GPa": -7.3, "gap_slope_with_log_volume_eV": 0.97, "least_direct_gap_slope_with_log_volume_eV": 0.97, "log_moment_slope_with_log_volume": 0.27, "hydrostatic_bulk_modulus_GPa": 134}, "structure": {"cell": {"a": 3.733, "c": 19.165}, "sites": [["Ca", "2a", 0, 0, 0], ["Ca", "4e", 0, 0, 0.1854], ["Mn", "4e", 0, 0, 0.4056], ["O", "4e", 0, 0, 0.3014], ["O", "8g", 0, 0.5, 0.0809]], "relaxed_in": "r²SCAN+U (U = 1.7 eV on Mn)", "starting_structure": "a calculated one from the Alexandria database"}, "ground_state": {"method": "r²SCAN+U", "program": "dft", "energy_above_hull_meV_per_atom": 62, "band_gap_eV": 1.37, "magnetic_order": "antiferromagnetic"}, "notes_on_the_results": {"notes": ["With 2% less and more volume (steps of 0.02 in ln V), and the shape and atoms relaxed, in the same magnetic order, the pressure changes by +2.79 and −2.57 GPa, which is a bulk modulus of 134 GPa. Each 1% of volume changes a by 0.25% and c by 0.50%.", "The r²SCAN+U gap changes by −21 meV when squeezed and by +18 meV when stretched, so dE/d ln V is 0.97 eV and dE/dP is −7.3 meV per GPa.", "The gap stays direct, so the least direct gap has nearly the same slope.", "The integral of the spin density's size, which is 0.71 μB per atom, changes by −0.55% when squeezed and by +0.53% when stretched, so d ln m/d ln V is 0.27.", "A slope of under 1 eV in the volume is within the method's error, so even its sign is unsure.", "The remaining notes are on the crystal's structure and ground state.", "Another structure of this formula, one built by analogy in space group R-3c, lies 52 meV per atom below the crystal."]}, "run_times": {"this_property": ["r²SCAN+U relaxation in a fixed cell, 6 runs (22 atoms, 189 k-points, spin-polarised): from 20 s (1 step) to 44 s (4 steps) on 16 vCPUs (Intel Xeon), summing to 3.2 min.", "r²SCAN+U single point with band energies, 3 runs (22 atoms, 189 k-points, bands at 35 k-points, spin-polarised): 23 to 35 s each on 16 vCPUs (Intel Xeon), summing to 91 s.", "Together these used 76 vCPU-minutes."]}}